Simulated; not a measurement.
{"material": "amorphous SiO₂/largely crystalline HfO₂ with an oxide layer of 50% Po and 50% Y, at 3.6×10¹⁴ cations/cm²", "family": "thinner and thicker dipole layers between amorphous silica and largely crystalline hafnia", "design": {"dopant": "Y", "codopant": "Po", "share": 50, "cations": 4}, "added_cations_1e14_per_cm2": {"Po": 1.81, "Y": 1.81}, "method": "Learned potentials made this structure. NEP89 quenched the two films, and PET-MAD relaxed them, and then, with every mass set to 25 u, melted the middle of the stack at 5000 K, held it at 3200 K for 4.5 ps, cooled it to 1400 K in 9 ps and then to 100 K, and relaxed it. r²SCAN at 500 eV (PAW, Γ point, dipole correction) then relaxed it for up to 12 steps, towards 0.12 eV/Å. Atoms tagged 0 stayed where the potentials put them, and those tagged 2 moved as one body. The undoped stacks' and crystalline oxides' values were calculated beforehand in the DFT code, with the same PAW files. A threshold shift is the vacuum step of a blank, which is the same stack with a layer of HfO₂, less this stack's. The blank's layer has as many cations as this one. What HSE06 adds to the blank is taken from a blank with eight. No cell was tested for whether bonds still join the silica to the hafnia.", "check_against_measurements": "At this dose the method failed its check. With La, Al and Y, mean shifts from the blank were 0.165 V off, where predicting no shift gives 0.166, though the three came out in the measured order. From the stack with no layer, which wasn't the check's zero, they were 0.05 V off. The measured values were interpolated or scaled from other doses, and the other elements and quantities are unchecked at this one. No measured shift was compared for Po. Measured with Y alone, in other stacks: −0.14 V for 0.1 nm of its oxide, and −0.22 V for 0.7 nm (Zheng et al., IEEE Transactions on Electron Devices, 2022).", "limits": "There is no silicon channel, gate metal or fixed charge, and the layer was put at the interface by hand. The potentials have no explicit long-range electrostatics. PET-MAD's energies favour large dipoles more than r²SCAN's do, so it probably exaggerates differences between layers. The slab's free faces can set its gap. The melt's height is fixed by an assumed volume for each oxide, which the added thickness mostly repeats.", "note": "This is one small glass. Its step scatters from glass to glass by 0.6 to 1.2 V, depending on the layer, so only the mean of many is a prediction. A state's shares are as the DFT code divides it among the atoms, and another division would give other shares.", "zero_of_the_shifts": "The blank only adds HfO₂ to HfO₂, which should shift nothing, yet its vacuum step lies 0.21 ± 0.05 V from that of the stack with no layer, for an unknown cause. So the zero of these shifts is unsure by about that much, and those from the blank were mostly more negative than the measured ones.", "threshold_shift_of_all_cells_V": {"mean": -0.517, "standard_error": 0.073, "cells": 127, "mean_from_the_stack_with_no_layer": -0.297}, "r2SCAN": {"vacuum_step_hafnia_less_silica_eV": -1.624, "slab_gap_eV": 3.393, "highest_filled_state_shares": {"O": 0.94, "Si": 0.01, "Hf": 0.05, "Po": 0.0, "Y": 0.0}, "lowest_empty_state_shares": {"O": 0.47, "Si": 0.02, "Hf": 0.03, "Po": 0.46, "Y": 0.02}, "threshold_shift_V": -0.261, "largest_force_left_eV_per_angstrom": 0.09, "dopants": {"Po": {"effective_coordination_number": 3.28, "oxygen_bond_angstrom": 2.061, "share_of_its_oxygens_on_Si": 0.57, "share_of_its_oxygens_on_Hf": 0.43}, "Y": {"effective_coordination_number": 5.3, "oxygen_bond_angstrom": 2.256, "share_of_its_oxygens_on_Si": 0.58, "share_of_its_oxygens_on_Hf": 0.67}}, "Si_O_Si_bridges": 40, "oxygens_on_one_Si": 16, "O_O_bonds": 0}, "structure_from_the_learned_potentials": {"cell_angstrom": [10.5, 10.5, 29.0], "elements": "O O Si O Si Si Si O O O O Si O O O O O O O Si O Si O Si O Si Si O O Si O Si O O O O O Si O O Si O Si Si O O Si O O O O Si Si O O O Si O Si O O O O O O O O Si O Si Si O Hf O O Hf O Hf O O Hf O Hf O O O O O Hf Hf O O Hf O O O O Hf O O Hf O O O O O O O Hf Hf O O O O Hf O Hf O Hf Hf O O Hf Hf Hf O O Hf O O Hf O Hf O O O O Hf O Hf O O O O Po O O Po O O O Y O Y O", "tags": "01110001101101101001010101101101101111000100010111111011000110001001110122111111122221211221121121211211112212212122222112221121222221112211212111111111111", "positions_angstrom": [[1.367, 3.552, 9.393], [0.97, 4.946, 11.653], [6.901, 4.877, 9.907], [4.725, 5.271, 13.201], [2.68, 0.043, 7.598], [1.785, 3.06, 7.897], [7.221, 2.867, 6.282], [8.815, 3.979, 15.39], [8.162, 7.348, 13.722], [1.906, 1.447, 7.83], [6.328, 9.459, 11.706], [3.292, 7.947, 12.544], [5.672, 4.278, 8.985], [2.512, 8.762, 15.804], [6.125, 4.272, 15.22], [3.459, 10.0, 8.944], [2.331, 0.666, 14.131], [0.466, 3.497, 6.972], [2.461, 7.602, 8.924], [8.808, 2.535, 14.575], [6.526, 1.433, 5.881], [9.718, 7.734, 13.334], [8.234, 2.994, 7.634], [7.403, 10.326, 10.838], [9.153, 5.465, 6.904], [4.566, 4.654, 14.676], [7.059, 2.736, 11.809], [6.089, 9.77, 7.115], [6.98, 1.347, 11.024], [5.149, 9.92, 12.743], [8.081, 5.749, 9.223], [10.42, 9.619, 11.144], [2.046, 2.628, 12.086], [5.876, 3.805, 6.495], [8.957, 10.289, 11.254], [10.134, 8.164, 11.847], [5.932, 5.629, 10.991], [1.95, 3.794, 10.968], [10.291, 7.312, 8.217], [7.688, 7.738, 7.692], [4.943, 3.433, 7.806], [7.746, 2.655, 13.292], [8.811, 6.591, 8.025], [9.366, 3.856, 6.752], [3.839, 0.305, 6.45], [3.805, 8.142, 11.033], [5.399, 0.698, 6.847], [3.465, 4.471, 10.875], [0.148, 6.494, 13.761], [3.99, 3.146, 14.682], [4.577, 8.489, 13.437], [1.353, 5.633, 13.077], [4.839, 4.648, 11.721], [5.242, 8.067, 8.905], [7.74, 3.779, 10.777], [1.761, 4.65, 14.25], [3.756, 8.474, 9.476], [8.5, 3.417, 5.362], [6.584, 8.789, 8.282], [3.833, 0.145, 12.068], [2.083, 8.921, 12.915], [1.533, 9.385, 7.302], [3.312, 3.668, 7.595], [7.314, 9.8, 9.331], [5.855, 0.314, 13.849], [0.505, 9.265, 9.694], [5.182, 1.82, 8.037], [0.639, 0.011, 19.008], [5.514, 3.185, 11.997], [2.291, 0.015, 12.654], [1.046, 8.33, 8.48], [0.953, 0.221, 11.752], [8.43, 9.725, 22.103], [4.932, 0.66, 23.63], [6.292, 7.72, 15.899], [2.561, 0.376, 16.31], [4.668, 6.905, 19.802], [3.175, 5.38, 19.248], [8.167, 2.14, 19.629], [1.522, 9.52, 19.956], [8.392, 0.768, 17.736], [10.177, 5.592, 21.822], [1.425, 4.473, 22.107], [3.18, 0.337, 21.819], [3.178, 5.584, 21.812], [1.511, 4.116, 19.967], [10.18, 0.342, 21.811], [6.88, 4.537, 17.917], [1.746, 2.687, 14.23], [6.68, 7.06, 23.204], [1.428, 0.659, 23.632], [3.038, 6.868, 17.799], [4.126, 7.682, 16.238], [1.425, 3.101, 23.581], [8.713, 9.394, 16.673], [8.075, 1.41, 15.526], [4.925, 3.102, 23.585], [10.007, 2.978, 19.419], [3.177, 3.058, 21.625], [4.802, 9.551, 20.084], [6.419, 3.102, 19.328], [8.427, 5.912, 23.638], [3.282, 3.703, 18.165], [4.707, 8.699, 17.898], [9.559, 10.315, 19.158], [4.959, 1.756, 19.698], [10.178, 8.315, 21.624], [6.679, 8.314, 21.621], [6.359, 8.108, 19.507], [10.179, 7.062, 23.21], [4.929, 5.911, 23.626], [4.887, 4.354, 20.05], [10.18, 3.066, 21.624], [9.094, 4.753, 19.783], [3.18, 7.057, 23.2], [3.179, 8.31, 21.616], [10.18, 1.809, 23.205], [6.681, 0.341, 21.814], [6.68, 1.807, 23.209], [2.978, 2.367, 19.52], [3.117, 0.631, 18.35], [8.43, 0.659, 23.631], [1.429, 9.724, 22.103], [3.179, 1.807, 23.209], [10.001, 6.586, 19.608], [1.656, 6.796, 19.856], [8.428, 8.354, 23.577], [3.173, 8.286, 19.441], [4.928, 8.352, 23.574], [8.431, 3.101, 23.579], [4.928, 4.469, 22.106], [6.68, 5.588, 21.815], [8.429, 4.476, 22.109], [10.287, 2.29, 14.088], [0.955, 10.081, 17.452], [8.174, 7.387, 19.589], [1.431, 8.352, 23.576], [4.93, 9.723, 22.103], [1.048, 1.523, 19.553], [5.159, 0.261, 18.282], [1.431, 5.911, 23.633], [9.744, 2.224, 17.639], [6.674, 3.062, 21.628], [2.654, 6.534, 12.787], [7.61, 9.044, 14.954], [10.19, 6.719, 17.685], [6.964, 9.879, 18.706], [7.571, 5.342, 16.234], [4.596, 0.395, 16.281], [1.842, 2.132, 16.14], [4.07, 5.819, 15.636], [0.333, 8.266, 16.359], [9.919, 8.93, 14.423], [5.801, 1.912, 15.268], [6.481, 1.768, 17.609]]}, "structure_after_r2SCAN": {"cell_angstrom": [10.5, 10.5, 29.0], "elements": "O O Si O Si Si Si O O O O Si O O O O O O O Si O Si O Si O Si Si O O Si O Si O O O O O Si O O Si O Si Si O O Si O O O O Si Si O O O Si O Si O O O O O O O O Si O Si Si O Hf O O Hf O Hf O O Hf O Hf O O O O O Hf Hf O O Hf O O O O Hf O O Hf O O O O O O O Hf Hf O O O O Hf O Hf O Hf Hf O O Hf Hf Hf O O Hf O O Hf O Hf O O O O Hf O Hf O O O O Po O O Po O O O Y O Y O", "tags": "01110001101101101001010101101101101111000100010111111011000110001001110122111111122221211221121121211211112212212122222112221121222221112211212111111111111", "positions_angstrom": [[1.367, 3.552, 9.393], [0.895, 5.054, 11.549], [6.882, 4.911, 9.897], [4.622, 5.471, 13.106], [2.68, 0.043, 7.598], [1.785, 3.06, 7.897], [7.221, 2.867, 6.282], [8.654, 4.13, 15.287], [8.026, 7.567, 13.782], [1.906, 1.447, 7.83], [6.34, 9.539, 11.75], [3.202, 8.052, 12.529], [5.672, 4.278, 8.985], [2.377, 9.021, 15.756], [5.981, 4.526, 15.155], [3.459, 10.0, 8.944], [2.27, 0.842, 14.049], [0.466, 3.497, 6.972], [2.461, 7.602, 8.924], [8.686, 2.668, 14.522], [6.526, 1.433, 5.881], [9.577, 7.91, 13.322], [8.234, 2.994, 7.634], [7.357, 10.42, 10.807], [9.153, 5.465, 6.904], [4.429, 4.897, 14.6], [6.928, 2.79, 11.776], [6.089, 9.77, 7.115], [6.789, 1.406, 10.984], [5.096, 10.006, 12.721], [8.081, 5.749, 9.223], [10.362, 9.776, 11.08], [2.024, 2.764, 12.054], [5.876, 3.805, 6.495], [8.934, 10.547, 11.129], [9.937, 8.388, 11.834], [5.918, 5.716, 10.938], [1.917, 3.911, 10.925], [10.291, 7.312, 8.217], [7.688, 7.738, 7.692], [4.943, 3.433, 7.806], [7.569, 2.7, 13.275], [8.811, 6.591, 8.025], [9.366, 3.856, 6.752], [3.839, 0.305, 6.45], [3.801, 8.184, 11.041], [5.399, 0.698, 6.847], [3.408, 4.626, 10.812], [-0.084, 6.574, 13.59], [3.847, 3.388, 14.612], [4.478, 8.601, 13.442], [1.179, 5.764, 12.986], [4.776, 4.789, 11.659], [5.242, 8.067, 8.905], [7.69, 3.812, 10.788], [1.542, 4.798, 14.188], [3.756, 8.474, 9.476], [8.5, 3.417, 5.362], [6.584, 8.789, 8.282], [3.81, 0.249, 12.017], [2.018, 9.077, 12.831], [1.533, 9.385, 7.302], [3.312, 3.668, 7.595], [7.314, 9.8, 9.331], [5.762, 0.393, 13.866], [0.505, 9.265, 9.694], [5.182, 1.82, 8.037], [0.489, 0.349, 18.939], [5.407, 3.312, 11.974], [2.25, 0.17, 12.579], [1.046, 8.33, 8.48], [0.921, 0.374, 11.66], [8.27, 10.081, 22.015], [4.772, 1.017, 23.542], [6.164, 8.0, 15.887], [2.438, 0.615, 16.247], [4.497, 7.237, 19.738], [3.014, 5.706, 19.152], [8.01, 2.454, 19.553], [1.374, 9.872, 19.889], [8.238, 1.057, 17.672], [10.017, 5.949, 21.734], [1.265, 4.83, 22.019], [3.02, 0.693, 21.731], [3.018, 5.94, 21.724], [1.35, 4.462, 19.882], [10.02, 0.698, 21.723], [6.769, 4.863, 17.816], [1.601, 2.851, 14.148], [6.519, 7.416, 23.116], [1.267, 1.015, 23.544], [2.908, 7.15, 17.708], [3.997, 7.952, 16.161], [1.265, 3.457, 23.493], [8.584, 9.613, 16.638], [7.958, 1.56, 15.498], [4.764, 3.459, 23.497], [9.837, 3.311, 19.34], [3.017, 3.415, 21.537], [4.645, 9.885, 19.997], [6.266, 3.434, 19.24], [8.266, 6.269, 23.55], [3.122, 4.01, 18.085], [4.539, 9.022, 17.816], [9.415, 10.631, 19.099], [4.81, 2.091, 19.62], [10.018, 8.672, 21.536], [6.518, 8.67, 21.533], [6.183, 8.429, 19.429], [10.019, 7.419, 23.122], [4.769, 6.267, 23.538], [4.739, 4.688, 19.951], [10.02, 3.422, 21.536], [8.905, 5.078, 19.73], [3.02, 7.414, 23.112], [3.019, 8.666, 21.528], [10.02, 2.165, 23.117], [6.52, 0.698, 21.726], [6.52, 2.163, 23.121], [2.826, 2.689, 19.45], [2.965, 0.939, 18.284], [8.27, 1.016, 23.543], [1.269, 10.08, 22.015], [3.019, 2.164, 23.121], [9.818, 6.91, 19.555], [1.489, 7.152, 19.747], [8.268, 8.711, 23.489], [3.008, 8.623, 19.359], [4.768, 8.708, 23.486], [8.271, 3.457, 23.491], [4.768, 4.826, 22.018], [6.52, 5.945, 21.727], [8.269, 4.832, 22.021], [10.144, 2.404, 13.981], [0.81, 10.382, 17.397], [8.01, 7.724, 19.532], [1.271, 8.709, 23.488], [4.77, 10.08, 22.015], [0.887, 1.863, 19.473], [5.01, 0.596, 18.214], [1.271, 6.268, 23.545], [9.59, 2.517, 17.57], [6.514, 3.418, 21.54], [2.486, 6.678, 12.781], [7.485, 9.272, 14.942], [9.978, 6.961, 17.624], [6.806, 10.2, 18.618], [7.477, 5.542, 16.104], [4.459, 0.706, 16.213], [1.668, 2.34, 16.052], [3.918, 6.099, 15.502], [0.191, 8.537, 16.366], [9.895, 9.081, 14.399], [5.673, 2.148, 15.154], [6.332, 2.099, 17.517]]}, "run_times": ["melt and quench of 2 cells with the learned potential PET-MAD, 64 runs (155 atoms): 2,011 to 4,575 s each on 4 vCPUs (AMD EPYC, Intel Xeon).", "r²SCAN relaxation, 128 runs (155 atoms): 317 to 1,698 s each on 16 vCPUs (AMD EPYC, Intel Xeon).", "HSE06 single point, 4 runs (155 atoms): 602 to 861 s each on 16 vCPUs (AMD EPYC)."]}